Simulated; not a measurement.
{"formula": "VOF", "space_group": "Pmn2_1", "property": "band gap and magnetic moments under pressure", "method": {"name": "r²SCAN+U (U = 1 eV on V), from cells of slightly less and more volume with the shape and atoms relaxed, at 0 K", "program": "dft", "known_error": "In our tests of r²SCAN on nine mostly stiff crystals without moments, the gap's dE/d ln V was on average 1.0 eV from the measured one and its dE/dP 7 meV per GPa, though a soft crystal's error per GPa can be many times that, and those tests say nothing of a magnet's slopes."}, "notes": ["The remaining notes are on the crystal's structure and ground state.", "In our tests on oxides, the gap in r²SCAN with a U missed measured ones by 0.5 eV on average, and was about as often too wide as too narrow.", "r²SCAN+U can choose the wrong magnetic order, or give one to a crystal that really has none."], "caution": "Some of these results are doubtful; see the notes after them.", "values": {"gap_slope_with_pressure_meV_per_GPa": -10.1, "gap_slope_with_log_volume_eV": 1.66, "least_direct_gap_slope_with_log_volume_eV": 1.58, "log_moment_slope_with_log_volume": 0.15, "hydrostatic_bulk_modulus_GPa": 166}, "structure": {"cell": {"a": 9.236, "b": 4.639, "c": 4.62}, "sites": [["V", "2a", 0, 0.2274, 0], ["V", "4b", 0.1673, 0.7199, 0.4295], ["O", "2a", 0, 0.926, 0.2683], ["O", "4b", 0.1674, 0.4322, 0.1459], ["F", "2a", 0, 0.5164, 0.6496], ["F", "4b", 0.166, 0.0423, 0.7502]], "relaxed_in": "r²SCAN+U (U = 1 eV on V)", "starting_structure": "a calculated one from the Materials Project"}, "ground_state": {"method": "r²SCAN+U", "program": "dft", "energy_above_hull_meV_per_atom": 8, "band_gap_eV": 0.58, "magnetic_order": "ferromagnetic"}, "notes_on_the_results": {"notes": ["With 2% less and more volume (steps of 0.02 in ln V), and the shape and atoms relaxed, in the same magnetic order, the pressure changes by +3.48 and −3.14 GPa, which is a bulk modulus of 166 GPa. Each 1% of volume changes a by 0.18%, b by 0.39% and c by 0.43%.", "The r²SCAN+U gap changes by −32 meV when squeezed and by +34 meV when stretched, so dE/d ln V is 1.66 eV and dE/dP is −10.1 meV per GPa.", "The least direct gap changes by −31 meV when squeezed and by +32 meV when stretched, so its dE/d ln V is 1.58 eV and its dE/dP is −9.5 meV per GPa.", "The integral of the spin density's size, which is 0.71 μB per atom, changes by −0.29% when squeezed and by +0.30% when stretched, so d ln m/d ln V is 0.15. The net moment doesn't change.", "Its elastic constants didn't settle whether the structure is mechanically stable, and these results are for it with its symmetry kept.", "The remaining notes are on the crystal's structure and ground state.", "The crystal lies 8 meV per atom above another structure of this formula, one from our own calculations in space group Pmn2_1 too but with its atoms arranged differently."]}, "run_times": {"this_property": ["r²SCAN+U relaxation in a fixed cell, 6 runs (18 atoms, 180 k-points, spin-polarised): from 29 s (2 steps) to 67 s (4 steps) on 16 vCPUs (AMD EPYC), summing to 4.8 min.", "r²SCAN+U single point with band energies, 3 runs (18 atoms, 180 k-points, bands at 50 k-points, spin-polarised): 24 to 27 s each on 16 vCPUs (AMD EPYC), summing to 75 s.", "Together these used 97 vCPU-minutes."]}}